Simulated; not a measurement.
{"formula": "RbAuPSe2S", "space_group": "C2/m", "property": "refractive index and optical absorption", "method": {"name": "r²SCAN+rVV10 by independent particles, moved to HSE06's gap, without excitons, local fields, phonons or spin–orbit coupling", "program": "dft", "known_error": "In our tests on 54 crystals with direct gaps over 1.2 eV, it missed the refractive index measured below the gap by 3% on average, while Abbe numbers were about a quarter too high, and absorption near the edge was often only half the measured."}, "notes": ["Local fields, which are strong in a molecule or a molecular ion, would lower the index most along its bonds, and can halve the birefringence. If p, d or f levels of Au form a band edge, spin–orbit coupling mixes them, which can brighten a weak or forbidden transition, though not one that parity forbids, and can shrink the spread between polarisations.", "The onsets share the error of HSE06's gap. In our tests on 150 semiconductors to which it gave 1 to 4 eV, HSE06 missed the measured gap by 0.3 eV on average, and was up to about 1 eV too narrow in ionic ones.", "Coordinates of k are in the reciprocal axes of the conventional cell.", "The remaining notes are on the crystal's structure and ground state.", "The gap in r²SCAN+rVV10 is typically 20 to 30% too narrow, by our tests."], "caution": "Some of these results are doubtful; see the notes after them.", "structure": {"cell": {"a": 12.181, "b": 7.193, "c": 8.1, "beta": 114.34}, "sites": [["Rb", "4i", 0.2019, 0, 0.7566], ["Au", "4g", 0, 0.2364, 0], ["P", "4i", 0.476, 0, 0.3495], ["Se", "8j", 0.0737, 0.2451, 0.3261], ["S", "4i", 0.2988, 0, 0.2124]], "relaxed_in": "r²SCAN+rVV10", "starting_structure": "a calculated one from the Open Quantum Materials Database"}, "values": {"refractive_index_at_long_wavelengths": 2.41, "electronic_permittivity": 5.79, "refractive_index_at_589_nm": 2.64, "refractive_index_at_589_nm_by_polarisation": {"at 13° from a": 2.45, "at 12° from c": 2.62, "along b": 2.83}, "birefringence_at_long_wavelengths": 0.148, "birefringence_at_589_nm": 0.378, "abbe_number": null, "onset_of_direct_absorption_at_1_per_μm_eV": 2.18, "onset_above_band_gap_eV": 0.25, "onset_of_direct_absorption_at_10_per_μm_eV": 3.25, "direct_absorption_at_589_nm_per_μm": 0.56, "efficiency_of_an_ideal_solar_cell_0.5_μm_thick_by_direct_absorption_percent": 16.2}, "ground_state": {"method": "r²SCAN+rVV10", "program": "dft", "energy_above_hull_meV_per_atom": 1, "magnetic_order": "none"}, "notes_on_the_results": {"notes": ["Every transition is moved up by 0.57 eV, which makes the least direct gap 2.04 eV, as in HSE06. The band gap in HSE06 is 1.93 eV, and without phonons nothing is absorbed between the two.", "The transition across r²SCAN+rVV10's least direct gap, at a point near k = (0.33, 0, −0.43), is weak: its Kane energy 2|p|²/m is 0.16 eV, as a mean over polarisations. The first transition at that point whose mean Kane energy is 1 eV or more lies 0.92 eV higher.", "Some polarisation reaches 1 per μm at 2.07 eV, and at 3.04 eV all of them do, a spread of 0.97 eV. The first polarisation lies along b and the last at 49° from a, 90° apart.", "Up to 9 eV, the mean ε₂, smoothed by 0.1 eV, has a peak of 7.7 at 6.3 eV.", "Light of 589 nm lies above the direct gap, so the index there is the real part of a complex one, which we haven't tested and which can change fast with the wavelength. The mean index rises by 0.1349 from 656 to 486 nm, for an Abbe number of 12.2, which doesn't count, since the crystal absorbs at or near those wavelengths.", "Sunlight (AM1.5G) offers 16.2 mA/cm² above the band gap of 1.93 eV, of which a film 500 nm thick on a mirror, with no reflection at its front, absorbs 10.9 by direct transitions. With only the radiative loss of a perfect absorber with that gap, a film's efficiency would be 16.2%."]}, "run_times": {"this_property": ["HSE06 single point with band energies (12 atoms, 48 k-points, bands at 6 k-points): 18 s on 16 vCPUs (AMD EPYC).", "r²SCAN+rVV10 single point with independent-particle optics (12 atoms, 48 k-points, 130 bands, k·p interpolation between the k-points): 74 s on 4 vCPUs (Intel Xeon).", "r²SCAN+rVV10 single point with independent-particle optics (12 atoms, 48 k-points, 1 k-point for the optics, 19 empty bands): 21 s on 4 vCPUs (AMD EPYC).", "Together these used 11 vCPU-minutes."]}}